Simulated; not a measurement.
{"formula": "Mg3TeO6", "space_group": "R3", "property": "point defect", "of": {"defect": "F on O's site", "site": ["O", "9b", 0.0451, 0.372, 0.2761]}, "method": {"name": "HSE06 supercell at one k-point, with the atoms held where r²SCAN left them after a search in PBEsol, and corrected for its size", "program": "VASP 6.6.1, with our DFT code for the band gap and the permittivities, and pydefect 0.10.1 for the correction"}, "notes": ["Charges from +1 to −1 were calculated, in a supercell of 80 atoms whose images lie 10.3 Å apart. There, at one mean-value k-point, away from Γ, VASP relaxed twelve defect structures with PBEsol, and then, with r²SCAN, the best at each charge that the defect held. A relaxation stops, often at its first step in the second functional, once it is predicted to gain under 4 meV more in the first or 8 meV in the second, and that gain is counted. One that runs out of steps may have up to 50 meV left. The size correction (after Kumagai and Oba) uses a static permittivity of 8.3 to 10.4 by axis. Of two sites it is on the one that is lowest at a charge of +1, by 0.33 eV in PBEsol. Its other charges were started only there, and on another site its levels may differ.", "VASP then ran HSE06 on three of the defect's structures and on the perfect cell, with the atoms held. Those are the states that were stable in r²SCAN or might become so, and the hybrid hasn't tested any other charge. The valence-band top is the perfect cell's highest level, moved by r²SCAN's step from its k-point to the true top, and the gap of 5.0 eV is HSE06's by our DFT code. These values leave out spin–orbit coupling, which hardly changes the ground state's gap.", "Only the nearest neighbours are listed, so longer bonds may be left out.", "The remaining notes are on the crystal's structure and ground state.", "The gap in r²SCAN is typically 20 to 30% too narrow, by our tests."], "caution": "Some of these results are doubtful; see the notes after them.", "structure": {"cell": {"a": 5.146, "c": 13.839}, "sites": [["Mg", "3a", 0, 0, 0], ["Mg", "3a", 0, 0, 0.2104], ["Mg", "3a", 0, 0, 0.4938], ["Te", "3a", 0, 0, 0.6991], ["O", "9b", 0.0352, 0.6983, 0.7698], ["O", "9b", 0.0451, 0.372, 0.2761]], "relaxed_in": "r²SCAN", "starting_structure": "a calculated one from the Open Quantum Materials Database"}, "values": {"host_band_gap_eV": 5.04, "stable_charges": [1, 0, -1], "transition_levels": [{"charges": "+1/0", "above_valence_band_eV": 3.83, "below_conduction_band_eV": 1.21}, {"charges": "0/-1", "above_valence_band_eV": 4.08, "below_conduction_band_eV": 0.96}]}, "ground_state": {"method": "r²SCAN", "program": "our DFT code", "energy_above_hull_meV_per_atom": 10, "magnetic_order": "none"}, "notes_on_the_results": {"notes": ["As the Fermi level rises through the gap, the defect's charge goes from +1 to 0, then −1. (+1/0) lies 3.83 eV above the valence-band top and 1.21 eV below the conduction-band bottom. (0/−1) lies 4.08 eV above the valence-band top and 0.96 eV below the conduction-band bottom.", "Counting from the valence-band top, the study from r²SCAN's energies, in the same gap, has (+1/0) at 3.84 eV; (0/−1) at 4.17 eV.", "At a charge of +1, it has 3 Mg at 2.06 to 2.33 Å and 1 Te at 2.21 Å, where O had 1 Te at 1.95 Å and 3 Mg at 2.02 to 2.19 Å. At a charge of 0, with one unpaired electron and 88% of the atoms' spin on four O and one Te, it has 3 Mg at 1.97 to 2.22 Å, where O had 1 Te at 1.95 Å and 3 Mg at 2.02 to 2.19 Å (of which 1 Te is now 2.46 Å away), and lies 0.4 Å off the site. At a charge of −1, it has 3 Mg at 1.94 to 2.20 Å, where O had 1 Te at 1.95 Å and 3 Mg at 2.02 to 2.19 Å (of which 1 Te is now 2.56 Å away), and lies 0.5 Å off the site.", "HSE06 often makes so wide a gap too narrow, by a few tenths of an eV or, in the widest, by over 2 eV, so levels may lie further from one edge or both than is given, and one just inside the true gap may be missed.", "The remaining notes are on the crystal's structure and ground state.", "The crystal lies 10 meV per atom above another structure of this formula, one from the Materials Project in space group R-3."], "on_the_method": {"known_error": "Twenty donors' levels were 0.13 eV from measured ones on average, but the eight deeper than 0.1 eV were 0.3 off and the worst 1.2."}}, "run_times": {"this_property": ["Our DFT code, r²SCAN single point (10 atoms, 98 k-points): 8 s on 4 vCPUs (Intel Xeon).", "Our DFT code, HSE06 single point with band energies (10 atoms, 4×4×4 k-mesh, bands at 2 k-points): 26 s on 16 vCPUs (Intel Xeon).", "Our DFT code, r²SCAN single point with band energies (10 atoms, 6×6×6 k-mesh, bands at 4 k-points): 10 s on 4 vCPUs (Intel Xeon).", "Our DFT code, r²SCAN DFPT Γ-point phonons, permittivity and Born charges with their ground state (10 atoms, 98 k-points, further k-points of its own for the field's response): 26 s on 16 vCPUs (Intel Xeon).", "pydefect, finite-size charge corrections, 13 runs: 2 to 3 s each on 4 vCPUs, summing to 27 s.", "Its runs, timed or not, include those on the perfect crystal, and the semilocal search for the defect's structures."]}}